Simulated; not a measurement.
{"formula": "KNaS", "space_group": "Pnma", "property": "doping limits", "method": {"name": "r²SCAN supercells of the charged native defects, at one k-point, corrected for their size, and set against HSE06's band edges", "program": "VASP 6.6.1, with our DFT code for the band edges and the permittivity, and pydefect 0.10.1 for the correction", "known_error": "Where two crystals' limits differed by 0.75 eV or more, the one with the lower value had reached the higher measured carrier density in 26 of 26 p-type pairs, mostly against three oxides, and 36 of 47 n-type ones, and in wide gaps the limits can be too hopeful by 0.7 eV or more."}, "notes": ["The limits are from vacancies of K, Na and S; interstitial K, Na and S; the antisites S on K, S on Na, K on S and Na on S. Net charges are in brackets, with any spin. With its electrons paired, each is taken at its usual charges, or, if it has none, at growing charges of both signs, up to one that is too great for it, and beyond 4 only as far as its ions' full charges lead. Unpaired electrons are tried where one of those states has a level for them. A listed state needn't be the defect's stable one anywhere in the gap, and at a high charge may include carriers that the host traps beside it. The supercell has 48 atoms, and its images lie 11.4 Å apart. There, at one mean-value k-point, away from Γ, VASP relaxed 62 defect structures with PBEsol, and then, with r²SCAN, each defect's best at each charge that it held. A relaxation stops, often at its first step in the second functional, once it is predicted to gain under 4 meV more in the first or 8 meV in the second, and that gain is counted. One that runs out of steps may have up to 50 meV left. The size correction (after Kumagai and Oba) uses a static permittivity of 7.4 to 8.1 by axis.", "A limit is the Fermi level at which the first of these native defects costs nothing, and says nothing of whether a dopant dissolves or is shallow.", "The remaining notes are on the crystal's structure and ground state.", "The gap in r²SCAN is typically 20 to 30% too narrow, by our tests."], "caution": "Some of these results are doubtful; see the notes after them.", "structure": {"cell": {"a": 7.783, "b": 4.632, "c": 8.297}, "sites": [["K", "4c", 0.0121, 0.25, 0.1845], ["Na", "4c", 0.146, 0.25, 0.5757], ["S", "4c", 0.282, 0.25, 0.8953]], "relaxed_in": "r²SCAN", "starting_structure": "a calculated one from the Materials Project"}, "values": {"host_band_gap_eV": 3.62, "p_type_limit_above_valence_band_eV": -0.16, "n_type_limit_below_conduction_band_eV": 0.02, "growth_for_these_limits": "the best for each doping", "are_only_lower_bounds": true}, "ground_state": {"method": "r²SCAN", "program": "our DFT code", "energy_above_hull_meV_per_atom": 0, "magnetic_order": "none"}, "notes_on_the_results": {"notes": ["Aligned by the mean electrostatic potential, HSE06's valence-band top lies 0.43 eV below r²SCAN's, and its conduction-band bottom 0.04 eV below r²SCAN's, whose gap is 3.23 eV with the supercell's settings. The chemical potentials are bounded by the crystal's competing phases, calculated in our DFT code with r²SCAN at 0 K. Any lower form of its own formula is ignored.", "p-type limit: −0.16 eV, counted from the valence-band top into the gap, and so inside the band. Only with the Fermi level there would the S vacancy (2+) cost nothing. In a gap this wide, the error in that edge leaves it open whether p-type doping is hindered. This is in the growth that favours p-type doping most, with chemical potentials, counted from the elements at 0 K, of −1.73 eV for K, −1.66 eV for Na and −0.50 eV for S, in equilibrium with solid Na₂S from the Materials Project and solid K₂S₂ from the Materials Project.", "In that growth, with the Fermi level at the valence-band top, the formation energies, in the order in which the donors would pin it, are 0.31 eV for the S vacancy (2+), 0.22 eV for interstitial Na (+), 0.97 eV for S on Na (3+), 0.65 eV for S on Na (2+, spin 1/2), 1.24 eV for S on K (3+), 0.96 eV for S on K (2+, spin 1/2), 1.49 eV for Na on S (3+), 1.73 eV for K on S (3+), 0.77 eV for S on Na (+), 0.91 eV for S on K (+), 0.98 eV for interstitial K (+), 2.24 eV for Na on S (2+, spin 1/2), 2.67 eV for K on S (2+, spin 1/2), 1.68 eV for the S vacancy (+, spin 1/2), 4.37 eV for Na on S (+) and 5.13 eV for K on S (+). Where a defect costs more at a greater charge, by these energies it never takes that charge with the Fermi level in the gap. Around the S vacancy (2+), its 4 nearest Na (at first 2.81 to 2.86 Å away) move about 0.4 Å outwards, and its 5 nearest K (at first 3.19 to 3.32 Å away) move about 0.2 Å outwards.", "n-type limit: 0.02 eV, counted from the conduction-band bottom into the gap. With the Fermi level there, the Na vacancy (−) costs nothing. The mean of this limit and that from DD-RSH-CAM's edge is too near zero to tell whether n-type doping is hindered. This is in the growth that favours n-type doping most, with chemical potentials, counted from the elements at 0 K, of 0.00 eV for K, 0.00 eV for Na and −3.89 eV for S, in equilibrium with elemental K and elemental Na.", "In that growth, with the Fermi level at the conduction-band bottom, the formation energies, in the order in which the acceptors would pin it, are −0.02 eV for the Na vacancy (−), 0.07 eV for the K vacancy (−), 2.25 eV for S on K (3−), 4.01 eV for S on Na (3−), 3.10 eV for S on K (2−, spin 1/2), 3.78 eV for interstitial S (2−), 6.09 eV for Na on S (3−), 4.15 eV for Na on S (2−, spin 3/2), 4.20 eV for S on Na (2−, spin 1/2), 3.10 eV for Na on S (−, spin 1), 3.98 eV for interstitial S (−, spin 1/2), 4.01 eV for S on K (−), 4.22 eV for S on Na (−) and 4.59 eV for K on S (−, spin 1). Where a defect costs more at a greater charge, by these energies it never takes that charge with the Fermi level in the gap. Around the Na vacancy (−), its 4 nearest S (at first 2.81 to 2.86 Å away) move about 0.2 Å outwards, and its 3 nearest K (at first 3.29 to 3.41 Å away) move about 0.35 Å inwards.", "HSE06 often falls short in a gap this wide. DD-RSH-CAM, a hybrid whose exact exchange follows the crystal's screening in r²SCAN, puts the band edges 4.9 eV apart, by our DFT code and without spin–orbit coupling. With its edges in place of HSE06's, the same defects would give a p-type limit of 0.68 eV and an n-type limit of 0.45 eV. In our tests on four oxides and nitrides, published n-type limits lay within about 0.2 eV of DD-RSH-CAM's, and three p-type ones between the two hybrids'.", "The S vacancy (2−), the S vacancy (−), K on S (3−) and K on S (2−) are left out, since each doesn't hold that charge here, and gives electrons to the conduction band or to distant atoms. A hole or an electron in a wide orbital that is made of a band's own states is taken to move with that band's edge from r²SCAN to HSE06. The formation energies above include that change, which is −0.08 eV for Na on S (3−).", "A self-trapped hole in the perfect crystal, which isn't counted here, costs nothing with the Fermi level 0.27 eV above the valence-band top, so by this method it pins the Fermi level there first."]}, "run_times": {"this_property": ["Our DFT code, r²SCAN single point (12 atoms, 45 k-points): 6 s on 4 vCPUs (Intel Xeon Platinum 8488C).", "Our DFT code, HSE06 single point (12 atoms, 16 k-points): 25 s on 16 vCPUs (Intel Xeon).", "Our DFT code, r²SCAN single point with band energies (12 atoms, 72 k-points, bands at 4 k-points): 12 s on 4 vCPUs (Intel Xeon).", "Our DFT code, r²SCAN DFPT Γ-point phonons, permittivity and Born charges with their ground state (12 atoms, 45 k-points, further k-points of its own for the field's response): 42 s on 4 vCPUs (AMD EPYC 9R45).", "pydefect, finite-size charge corrections, 95 runs: 1 to 5 s each on 4 vCPUs, summing to 3.7 min.", "Our DFT code, r²SCAN DFPT permittivity and Born charges with their ground state (12 atoms, 45 k-points, further k-points of its own for the field's response): 12 s on 16 vCPUs (AMD EPYC).", "Our DFT code, RPA@r²SCAN dielectric matrix at one q-point with its ground state (12 atoms, 2 k-points, 1,248 empty bands, 150 eV screening cutoff): 36 s on 16 vCPUs (Intel Xeon).", "Our DFT code, DD-RSH-CAM single point (12 atoms, 16 k-points): 50 s on 16 vCPUs (Intel Xeon).", "Its runs, timed or not, include those on the perfect crystal, and any on an element, but not those behind its hull of competing phases."]}}